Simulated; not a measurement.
{"formula": "Pt3Sb", "space_group": "I4/mmm", "property": "orbital make-up of the electronic states", "method": {"name": "r²SCAN, with Löwdin's projections of the states", "program": "our DFT code", "known_error": "In our tests on 61 crystals, our DFT code and VASP agreed within 0.05 eV on a centre and 1 point on a share nine times in ten, but another choice of orbitals often changes a share by 10 to 60% of itself, and typically moves a centre by 0.1 eV, or by 0.3 for an early metal's d and 0.7 for a metal's p."}, "notes": ["Our DFT code projects the states on free atoms' orbitals, made orthogonal by Löwdin's method, and our own script averages over energy, so counts and shares are approximate.", "A shell's centre is the mean energy of the middle 80% of its filled states, over all its element's atoms, and its marks are the means around their 10% and 90% points. Its count includes its share of the bonds, so a formally empty shell has one too.", "Energies are from the Fermi level, and states are counted down to −12 eV, or −17 for Sb 5s and Sb 5p. A shell may have gaps between its marks, so its centre is a mean and needn't be a level. Weight in a distant band can pull a mark far out, and the centre too.", "Densities of states are of both spins, and are converged to about 5%, except beside narrow peaks and in dips. Those at the Fermi level are averaged over about 0.1 eV, so beside a steep edge they take in its tail.", "The rest of the states lies in shells that aren't named, such as most elements' outer s, or in no orbital, as between the atoms. Most metals' empty p shells aren't projected on, so their neighbours' counts and shares take in part of that weight.", "These states are calculated without spin–orbit coupling, which would split Pt 5d and Sb 5p."], "caution": "The crystal's structure or ground state is in some doubt; see the notes after the results.", "values": {"filled_shells": {"Pt 5d": {"electrons_per_atom": 9.1, "centre_eV": -3.41, "lower_mark_eV": -6.0, "upper_mark_eV": -1.2}, "Sb 5s": {"electrons_per_atom": 1.7, "centre_eV": -10.11, "lower_mark_eV": -12.2, "upper_mark_eV": -1.6}, "Sb 5p": {"electrons_per_atom": 3.0, "centre_eV": -5.58, "lower_mark_eV": -7.8, "upper_mark_eV": -1.7}}, "states_at_the_fermi_level_per_eV_per_atom": 0.13, "mean_states_per_eV_per_atom_in_ranges_from_the_fermi_level": {"−1.5 to 0 eV": 0.77, "−0.3 to 0 eV": 0.16, "0 to 0.3 eV": 0.13, "0 to 1.5 eV": 0.46}, "shares_at_the_fermi_level_percent": {"Pt 5d": 78, "Sb 5p": 16, "Sb 5s": 1, "the rest": 4}, "states_at_the_fermi_level_per_eV_per_atom_of_its_element": {"Pt 5d": 0.14, "Sb 5s": 0.007, "Sb 5p": 0.085}}, "structure": {"cell": {"a": 3.951, "c": 17.229}, "sites": [["Pt", "4c", 0, 0.5, 0], ["Pt", "4d", 0, 0.5, 0.25], ["Pt", "4e", 0, 0, 0.1135], ["Sb", "4e", 0, 0, 0.3641]], "relaxed_in": "r²SCAN", "starting_structure": "a calculated one from the Materials Project"}, "ground_state": {"method": "r²SCAN", "program": "our DFT code", "energy_above_hull_meV_per_atom": 79, "magnetic_order": "none"}, "notes_on_the_results": {"notes": ["Within 1.5 eV of the Fermi level the density of states, per eV and atom and averaged over about 0.1 eV, is highest (1.44) at the lower end of that range. Within 1.5 eV of the Fermi level it is lowest (0.13) at +0.10 eV.", "The remaining notes are on the crystal's structure and ground state.", "Learned potentials relaxed some other structures of this formula and put them higher, and DFT didn't calculate them, so one may still be lower.", "Spin–orbit coupling takes the ground state's density of states at the Fermi level from 0.13 to 0.18 per eV per atom."]}, "run_times": {"this_property": ["Our DFT code, r²SCAN single point with density of states (8 atoms, 9×9×9 k-mesh, 17×17×17 k-mesh for the density of states): 16 s on 16 vCPUs (AMD EPYC)."]}}